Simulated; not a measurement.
{"material": "amorphous SiO₂/largely crystalline HfO₂ with an oxide layer of 50% Na and 50% Ti", "family": "dipole layers between amorphous silica and largely crystalline hafnia", "design": {"dopant": "Ti", "codopant": "Na", "share": 50}, "added_cations_1e14_per_cm2": {"Na": 3.63, "Ti": 3.63}, "method": "Learned potentials made this structure. NEP89 quenched the two films, and PET-MAD relaxed them, and then, with every mass set to 25 u, melted the middle of the stack at 5000 K, held it at 3200 K for 4.5 ps, cooled it to 1400 K in 9 ps and then to 100 K, and relaxed it. r²SCAN at 500 eV (PAW, Γ point, dipole correction) then relaxed it for up to 12 steps, towards 0.12 eV/Å. Atoms tagged 0 stayed where the potentials put them, and those tagged 2 moved as one body. The undoped stacks' and crystalline oxides' values were calculated beforehand in the DFT code, with the same PAW files. A threshold shift is the vacuum step of a blank, which is the same stack with a layer of HfO₂, less this stack's.", "check_against_measurements": "This method missed its check: for six elements, differences between mean shifts were 0.32 V off, where 0.25 was allowed and predicting no change gives 0.44. That supports a large change's direction, and not its size. The other quantities are unchecked. No measured shift was compared for Na. Measured with Ti alone, in other stacks: about +0.25 V for 1 nm of its oxide (Maeng et al., Applied Physics Letters 96, 082905, 2010).", "limits": "There is no silicon channel, gate metal or fixed charge, and the layer was put at the interface by hand. The potentials have no explicit long-range electrostatics. PET-MAD's energies favour large dipoles more than r²SCAN's do, so it probably exaggerates differences between layers. The slab's free faces can set its gap. The melt's height is fixed by an assumed volume for each oxide, which the added thickness mostly repeats.", "note": "This is one small glass. Its step scatters from glass to glass by 0.6 to 1.2 V, depending on the layer, so only the mean of many is a prediction. A state's shares are as the DFT code divides it among the atoms, and another division would give other shares.", "zero_of_the_shifts": "The blank only adds HfO₂ to HfO₂, which should shift nothing, yet its vacuum step lies 0.26 ± 0.05 V from that of the stack with no layer, for an unknown cause. So the zero of these shifts is unsure by about that much, and those from the blank were mostly more negative than the measured ones.", "threshold_shift_of_all_cells_V": {"mean": -0.97, "standard_error": 0.075, "cells": 127, "mean_from_the_stack_with_no_layer": -0.704}, "r2SCAN": {"vacuum_step_hafnia_less_silica_eV": 2.003, "slab_gap_eV": 2.031, "highest_filled_state_shares": {"O": 0.96, "Si": 0.0, "Hf": 0.04, "Ti": 0.0, "Na": 0.0}, "lowest_empty_state_shares": {"O": 0.38, "Si": 0.11, "Hf": 0.0, "Ti": 0.48, "Na": 0.03}, "threshold_shift_V": -3.705, "largest_force_left_eV_per_angstrom": 0.111, "dopants": {"Na": {"effective_coordination_number": 4.36, "oxygen_bond_angstrom": 2.419, "share_of_its_oxygens_on_Si": 0.67, "share_of_its_oxygens_on_Hf": 0.33}, "Ti": {"effective_coordination_number": 4.47, "oxygen_bond_angstrom": 1.877, "share_of_its_oxygens_on_Si": 0.29, "share_of_its_oxygens_on_Hf": 0.59}}, "Si_O_Si_bridges": 44, "oxygens_on_one_Si": 8, "O_O_bonds": 0}, "structure_from_the_learned_potentials": {"cell_angstrom": [10.5, 10.5, 28.0], "elements": "O O O O O Si Si Si Si O Si Si O O O O O O O O Si Si O O Si Si O O O O Si O O Si Si O O Si O O Si Si Si Si O Si O O O O O O Si Si O O O Si O O O O O Si O O O O O Si O O Hf O Hf Hf Hf Hf O O O O O O O O O O O Hf O O O O O O O O O O O O O O Hf Hf Hf O O O O O Hf Hf Hf O O O O O Hf Hf Hf Hf Hf Hf O Hf O Hf Hf O O O O O Hf Hf O O Hf O O O Ti Ti Ti O Na O O O O Ti O O Na O O O Na Na", "tags": "011010011110010011100101011000111100001111111011100001110000000000111001221111211121211221222121121212211212212121211212122122221122111121222112111111111111111111", "positions_angstrom": [[1.5, 6.109, 8.375], [9.853, 2.68, 11.495], [1.037, 10.078, 11.37], [9.453, 1.032, 5.048], [9.906, 8.284, 12.278], [4.208, 8.184, 6.053], [9.647, 2.476, 5.843], [9.599, 6.923, 11.451], [1.848, 9.938, 9.983], [3.418, 9.48, 10.067], [7.988, 3.992, 9.278], [3.072, 6.487, 8.242], [7.533, 4.379, 7.744], [10.195, 5.468, 11.872], [8.498, 3.562, 5.43], [2.8, 2.696, 7.367], [2.016, 1.047, 9.539], [1.542, 3.91, 10.887], [5.552, 6.77, 11.41], [9.347, 2.106, 7.406], [7.524, 4.675, 6.158], [10.445, 4.123, 10.972], [7.769, 8.031, 7.487], [6.486, 2.026, 13.059], [6.704, 9.218, 7.517], [0.435, 7.365, 8.639], [7.994, 6.807, 11.587], [3.265, 4.152, 5.283], [8.193, 6.123, 5.774], [9.105, 8.671, 5.247], [2.641, 3.865, 12.153], [10.375, 5.502, 14.839], [9.414, 0.58, 9.515], [8.957, 1.54, 10.757], [9.963, 10.041, 5.56], [0.976, 9.902, 5.04], [5.645, 8.907, 6.332], [2.952, 1.328, 8.232], [5.549, 0.322, 10.893], [3.737, 2.694, 11.74], [6.785, 5.747, 11.489], [3.932, 6.647, 11.344], [10.301, 9.875, 12.406], [6.664, 3.502, 13.782], [9.949, 7.12, 9.886], [2.338, 2.895, 5.811], [8.947, 0.324, 11.909], [3.648, 6.562, 9.739], [6.883, 4.904, 10.079], [3.351, 7.867, 7.406], [0.69, 3.065, 5.678], [9.98, 10.101, 7.182], [4.397, 5.188, 5.921], [4.825, 10.146, 9.628], [5.888, 9.127, 8.943], [6.672, 4.654, 12.617], [5.934, 4.643, 5.718], [2.359, 10.478, 5.655], [3.961, 5.355, 7.489], [3.424, 9.337, 5.233], [2.252, 0.192, 7.287], [2.692, 1.472, 5.06], [4.458, 0.77, 8.496], [8.807, 7.499, 6.38], [10.143, 7.243, 7.243], [4.354, 6.725, 5.306], [1.17, 8.772, 9.044], [9.547, 4.368, 9.594], [7.803, 2.465, 9.942], [9.003, 0.622, 7.963], [7.481, 0.161, 7.534], [3.314, 7.851, 12.17], [3.906, 4.899, 22.531], [5.056, 3.148, 22.956], [3.176, 7.381, 16.282], [7.38, 10.136, 17.33], [4.924, 4.613, 16.378], [1.29, 10.323, 15.614], [10.306, 3.158, 22.96], [7.52, 6.828, 14.874], [6.433, 3.201, 19.318], [6.562, 6.425, 19.315], [2.614, 3.156, 22.907], [1.328, 3.063, 19.118], [5.376, 4.9, 21.142], [9.275, 5.552, 17.551], [2.658, 1.19, 15.707], [5.375, 8.401, 21.139], [10.302, 10.157, 22.955], [10.154, 1.476, 18.946], [7.861, 10.155, 22.905], [7.903, 8.405, 20.948], [5.377, 1.403, 21.137], [9.324, 3.372, 18.816], [2.611, 10.153, 22.902], [0.998, 10.282, 19.388], [2.685, 8.936, 14.862], [2.655, 1.408, 20.947], [5.943, 9.159, 13.562], [2.653, 8.407, 20.943], [8.072, 3.638, 14.549], [5.053, 10.152, 22.952], [5.051, 6.65, 22.954], [4.679, 7.429, 14.711], [8.532, 5.361, 15.62], [1.241, 10.158, 21.429], [5.324, 1.523, 18.749], [7.904, 4.904, 20.95], [10.302, 6.654, 22.956], [4.818, 6.449, 17.194], [7.859, 6.658, 22.905], [1.18, 3.694, 16.589], [6.495, 3.152, 21.43], [7.696, 4.701, 18.785], [1.245, 3.158, 21.431], [6.095, 10.072, 19.13], [0.994, 6.629, 19.311], [7.906, 1.407, 20.949], [7.749, 9.826, 15.37], [7.863, 3.155, 22.907], [1.638, 8.486, 18.822], [3.904, 8.401, 22.528], [9.154, 8.405, 22.533], [0.564, 4.914, 18.245], [6.491, 6.652, 21.431], [9.157, 4.904, 22.534], [2.61, 6.657, 22.898], [3.909, 1.401, 22.531], [4.137, 3.246, 17.536], [2.398, 2.127, 17.489], [6.492, 10.153, 21.43], [0.126, 8.407, 21.143], [3.48, 8.2, 18.224], [6.316, 1.338, 17.092], [7.325, 8.115, 17.398], [8.844, 0.215, 18.416], [9.158, 1.407, 22.534], [5.605, 7.96, 18.392], [0.127, 1.41, 21.144], [2.655, 4.902, 20.945], [1.24, 6.656, 21.427], [3.549, 0.831, 18.384], [0.549, 1.112, 17.134], [0.125, 4.906, 21.141], [6.536, 8.392, 15.209], [1.512, 4.832, 15.23], [4.892, 1.353, 12.322], [1.602, 6.137, 16.861], [4.83, 0.769, 15.517], [6.92, 4.68, 16.887], [3.979, 0.28, 13.294], [1.912, 3.848, 13.558], [1.246, 8.81, 16.917], [4.106, 8.738, 13.626], [3.308, 5.424, 15.322], [5.364, 3.633, 14.69], [4.565, 4.106, 9.678], [3.557, 5.19, 11.892], [5.336, 9.136, 16.501], [0.112, 10.344, 13.901], [7.113, 9.036, 11.724], [8.487, 1.173, 14.288]]}, "structure_after_r2SCAN": {"cell_angstrom": [10.5, 10.5, 28.0], "elements": "O O O O O Si Si Si Si O Si Si O O O O O O O O Si Si O O Si Si O O O O Si O O Si Si O O Si O O Si Si Si Si O Si O O O O O O Si Si O O O Si O O O O O Si O O O O O Si O O Hf O Hf Hf Hf Hf O O O O O O O O O O O Hf O O O O O O O O O O O O O O Hf Hf Hf O O O O O Hf Hf Hf O O O O O Hf Hf Hf Hf Hf Hf O Hf O Hf Hf O O O O O Hf Hf O O Hf O O O Ti Ti Ti O Na O O O O Ti O O Na O O O Na Na", "tags": "011010011110010011100101011000111100001111111011100001110000000000111001221111211121211221222121121212211212212121211212122122221122111121222112111111111111111111", "positions_angstrom": [[1.5, 6.109, 8.375], [9.823, 2.665, 11.482], [1.0, 10.084, 11.366], [9.453, 1.032, 5.048], [9.882, 8.265, 12.237], [4.208, 8.184, 6.053], [9.647, 2.476, 5.843], [9.572, 6.893, 11.439], [1.831, 9.936, 9.994], [3.4, 9.477, 10.048], [7.97, 3.99, 9.287], [3.072, 6.487, 8.242], [7.533, 4.379, 7.744], [10.208, 5.455, 11.84], [8.498, 3.562, 5.43], [2.8, 2.696, 7.367], [1.994, 1.035, 9.517], [1.52, 3.871, 10.806], [5.507, 6.715, 11.443], [9.347, 2.106, 7.406], [7.524, 4.675, 6.158], [10.434, 4.097, 10.955], [7.769, 8.031, 7.487], [6.493, 1.93, 12.985], [6.704, 9.218, 7.517], [0.426, 7.354, 8.653], [7.971, 6.77, 11.594], [3.265, 4.152, 5.283], [8.193, 6.123, 5.774], [9.105, 8.671, 5.247], [2.576, 3.802, 12.122], [10.198, 5.435, 14.802], [9.4, 0.592, 9.508], [8.915, 1.533, 10.761], [9.963, 10.041, 5.56], [0.976, 9.902, 5.04], [5.645, 8.907, 6.332], [2.952, 1.328, 8.232], [5.54, 0.289, 10.891], [3.68, 2.643, 11.694], [6.758, 5.714, 11.502], [3.888, 6.588, 11.343], [10.249, 9.857, 12.384], [6.603, 3.397, 13.724], [9.908, 7.096, 9.864], [2.338, 2.895, 5.811], [8.902, 0.294, 11.878], [3.667, 6.53, 9.721], [6.873, 4.921, 10.058], [3.351, 7.867, 7.406], [0.69, 3.065, 5.678], [9.98, 10.101, 7.182], [4.397, 5.188, 5.921], [4.815, 10.135, 9.63], [5.868, 9.117, 8.92], [6.65, 4.551, 12.554], [5.934, 4.643, 5.718], [2.359, 10.478, 5.655], [3.961, 5.355, 7.489], [3.424, 9.337, 5.233], [2.252, 0.192, 7.287], [2.692, 1.472, 5.06], [4.458, 0.77, 8.496], [8.807, 7.499, 6.38], [10.143, 7.243, 7.243], [4.354, 6.725, 5.306], [1.152, 8.765, 9.051], [9.533, 4.346, 9.578], [7.77, 2.458, 9.928], [9.003, 0.622, 7.963], [7.481, 0.161, 7.534], [3.193, 7.795, 12.081], [3.682, 4.66, 22.478], [4.832, 2.909, 22.903], [3.026, 7.249, 16.222], [7.188, 9.955, 17.29], [4.757, 4.47, 16.259], [1.17, 10.173, 15.602], [10.082, 2.919, 22.907], [7.33, 6.644, 14.798], [6.214, 2.981, 19.252], [6.359, 6.194, 19.247], [2.39, 2.917, 22.854], [1.147, 2.849, 19.051], [5.152, 4.661, 21.089], [9.085, 5.397, 17.553], [2.499, 1.066, 15.618], [5.151, 8.162, 21.086], [10.078, 9.918, 22.902], [10.003, 1.254, 18.906], [7.636, 9.916, 22.852], [7.678, 8.166, 20.895], [5.153, 1.164, 21.084], [9.152, 3.169, 18.75], [2.387, 9.914, 22.849], [0.784, 10.031, 19.322], [2.558, 8.828, 14.78], [2.431, 1.169, 20.894], [5.794, 9.076, 13.548], [2.429, 8.168, 20.89], [7.977, 3.524, 14.544], [4.829, 9.913, 22.899], [4.827, 6.411, 22.902], [4.528, 7.267, 14.588], [8.367, 5.249, 15.638], [1.017, 9.919, 21.376], [5.124, 1.291, 18.725], [7.68, 4.665, 20.897], [10.078, 6.415, 22.903], [4.683, 6.297, 17.063], [7.635, 6.419, 22.852], [0.924, 3.53, 16.517], [6.271, 2.913, 21.377], [7.49, 4.461, 18.748], [1.02, 2.919, 21.378], [5.895, 9.847, 19.064], [0.796, 6.406, 19.258], [7.682, 1.168, 20.896], [7.575, 9.668, 15.335], [7.639, 2.916, 22.854], [1.49, 8.251, 18.81], [3.68, 8.162, 22.475], [8.93, 8.166, 22.48], [0.352, 4.696, 18.236], [6.266, 6.412, 21.378], [8.933, 4.665, 22.481], [2.386, 6.418, 22.845], [3.685, 1.162, 22.478], [3.936, 3.133, 17.416], [2.231, 2.012, 17.403], [6.268, 9.914, 21.377], [-0.099, 8.168, 21.09], [3.339, 7.939, 18.222], [6.11, 1.139, 17.057], [7.106, 7.922, 17.274], [8.674, 0.037, 18.325], [8.934, 1.168, 22.481], [5.432, 7.737, 18.364], [-0.097, 1.171, 21.091], [2.431, 4.663, 20.892], [1.016, 6.417, 21.374], [3.338, 0.678, 18.292], [0.408, 0.908, 17.086], [-0.099, 4.667, 21.088], [6.363, 8.213, 15.204], [1.313, 4.742, 15.231], [4.836, 1.31, 12.324], [1.447, 5.946, 16.821], [4.648, 0.591, 15.487], [6.738, 4.492, 16.825], [3.889, 0.245, 13.239], [1.776, 3.78, 13.478], [1.229, 8.609, 16.862], [3.99, 8.633, 13.588], [3.136, 5.313, 15.234], [5.239, 3.513, 14.545], [4.554, 4.066, 9.859], [3.512, 5.12, 11.849], [5.103, 8.948, 16.422], [0.005, 10.288, 13.89], [7.083, 9.037, 11.832], [8.408, 1.084, 14.411]]}, "run_times": ["melt and quench of 2 cells with the learned potential PET-MAD, 64 runs (162 atoms): 1,758 to 5,861 s each on 4 vCPUs (AMD EPYC, Intel Xeon).", "r²SCAN relaxation, 127 runs (162 atoms): 90 to 885 s each on 16 vCPUs (AMD EPYC, Intel Xeon).", "HSE06 single point, 4 runs (162 atoms): 445 to 780 s each on 16 vCPUs (AMD EPYC, Intel Xeon)."]}